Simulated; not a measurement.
{"formula": "Bi2CuS4", "space_group": "Pnma", "property": "electric field gradients and quadrupole couplings", "method": {"name": "r²SCAN+rVV10", "program": "dft", "known_error": "In our tests on 74 crystals, 83 quadrupole couplings of various elements lay typically 10% from the measured ones, and within 25% four times in five, though small ones can be far off."}, "notes": ["The gradients are for atoms at rest. Vzz is the tensor's principal value of largest size. A coupling is the size of eQVzz/h, for the isotope's tabulated quadrupole moment Q (Stone, IAEA, INDC(NDS)-0833, 2021, and for Bi arXiv:2503.19488). A site's number counts its element's sites in the structure's order. The gradients are calculated with harder PAW data than usual, which can change the gradients at elements other than Bi by about a tenth.", "Spin–orbit coupling is left out, which can move the gradients at and beside Bi. In our tests it moved some heavy elements' by next to nothing, and Bi's in Bi₂Se₃ by over half."], "caution": "Some of these results are doubtful; see the notes after them.", "structure": {"cell": {"a": 12.861, "b": 4.023, "c": 13.498}, "sites": [["Bi", "4c", 0.1162, 0.25, 0.069], ["Bi", "4c", 0.1198, 0.25, 0.6822], ["Cu", "4c", 0.1512, 0.25, 0.3768], ["S", "4c", 0.0239, 0.25, 0.874], ["S", "4c", 0.2348, 0.25, 0.2384], ["S", "4c", 0.2423, 0.25, 0.5149], ["S", "4c", 0.4868, 0.25, 0.0941]], "relaxed_in": "r²SCAN+rVV10", "starting_structure": "a calculated one from the Alexandria database"}, "values": {"sites": {"Bi1": {"Vzz_1e21_V_per_m2": 6.25, "asymmetry": 0.0, "Vzz_axis": "at 67° to its shortest bond (to S)", "isotope": "209Bi", "quadrupole_coupling_size_MHz": 63.8, "highest_NQR_line_MHz": 10.6}, "Bi2": {"Vzz_1e21_V_per_m2": -8.92, "asymmetry": 0.5, "Vzz_axis": "along b", "isotope": "209Bi", "quadrupole_coupling_size_MHz": 91.0, "highest_NQR_line_MHz": 14.9}, "Cu": {"Vzz_1e21_V_per_m2": 6.71, "asymmetry": 0.2, "isotope": "63Cu", "quadrupole_coupling_size_MHz": 35.7, "highest_NQR_line_MHz": 18.0}, "S1": {"Vzz_1e21_V_per_m2": 4.48, "asymmetry": 0.26, "isotope": "33S", "quadrupole_coupling_size_MHz": 7.51, "highest_NQR_line_MHz": 3.8}, "S2": {"Vzz_1e21_V_per_m2": 2.75, "asymmetry": 0.39, "isotope": "33S", "quadrupole_coupling_size_MHz": 4.61, "highest_NQR_line_MHz": 2.37}, "S3": {"Vzz_1e21_V_per_m2": 2.67, "asymmetry": 0.84, "isotope": "33S", "quadrupole_coupling_size_MHz": 4.48, "highest_NQR_line_MHz": 2.49}, "S4": {"Vzz_1e21_V_per_m2": -7.65, "asymmetry": 0.22, "isotope": "33S", "quadrupole_coupling_size_MHz": 12.8, "highest_NQR_line_MHz": 6.47}}}, "ground_state": {"method": "r²SCAN+rVV10", "program": "dft", "energy_above_hull_meV_per_atom": 128, "magnetic_order": "none"}, "notes_on_the_results": {"notes": ["By Löwdin's projections, Bi1's p orbital along the axis of Vzz holds 0.71 electrons, and the two across it 0.73 each on average; Bi2's p orbital along the axis of Vzz holds 0.74 electrons, and the two across it 0.72 each on average. These counts move charge from anions to cations, so they compare only between sites with like neighbours, and to about 0.03 electron. In our tests an imbalance of under 0.2 electron followed the gradient poorly.", "At Cu, S1, S2, S3 and S4, a coarser mesh of k-points may change the gradient by up to a quarter, or by 0.04 × 10²¹ V/m² where it is small.", "Where the asymmetry is near 1, Vzz's sign and axis say little.", "The remaining notes are on the crystal's structure and ground state.", "The ground state's Fermi level lies about 0.5 eV below a gap of about 1.2 eV, with 4 holes between them for every 28 atoms."]}, "run_times": {"this_property": ["r²SCAN+rVV10 single point with electric field gradients, 2 runs (28 atoms, 800 eV cutoff): 66 s (90 k-points) and 71 s (144 k-points) on 16 vCPUs (AMD EPYC).", "r²SCAN+rVV10 single point (28 atoms, 144 k-points): 34 s on 16 vCPUs (AMD EPYC).", "Together these used 46 vCPU-minutes."]}}